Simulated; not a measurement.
{"fragment": "MoI4", "formula": "MoI4", "covered_by": "Si*, 24 in the cell, or 17.7 a nm²", "face": "Mo₃Si(110)", "about": "Part of a network of reactions for the thermal atomic layer deposition of Mo3Si on itself. The slab was cut from the crystal at rev-vdW-DF2's lattice (a = 4.891 Å), and is 6.7 Å thick, with its lowest 44% of atoms held and Si outermost. In rev-vdW-DF2 it had the lowest surface energy of 15 endings of 5 low-index faces that aren't polar, each in its smallest cell, at chemical potentials midway between those of the film's equilibria with its two neighbouring solids. In rev-vdW-DF2's tests of this slab with Cl, CO and an adatom, a finer k-mesh than the energies' moved an energy of adsorption by up to 0.008 eV (0.5%), a wider cell (where the site was the same) by 0.005 eV (0.3%), and more held layers by 0.05 eV (3.1%), where the percentages are of those energies' mean size.", "method": "Plane-wave PAW DFT in our DFT code. rev-vdW-DF2 made the structures and vibrations, from starts that learned potentials proposed, and r²SCAN+rVV10, optB88-vdW and RPBE are single points on those structures. optB88-vdW is close kin to rev-vdW-DF2, so their agreement shows little. RPBE has no dispersion, so it binds large fragments too weakly, to the slab and to each other. A star marks what is adsorbed. Energies are electronic, with no zero-point energy unless they say so. PET-MAD ran with D3 dispersion. The slab is Mo48Si24, with its lowest 32 atoms held, in a cell of 1.35 nm² by 25 Å, with a dipole correction. Its k-mesh is 2×2 shifted for structures and 3×3 shifted for energies, which are extrapolated from a Gaussian smearing of 0.2 eV. Each energy had a search for lower electronic states. rev-vdW-DF2's also tested for a magnet, and the other methods have spin only where it found one. In a bond or a structure the slab's atoms are marked (s) and the layer's (l), and z is from the slab's highest atom under the layer alone. Atoms count as bonded within 1.22 times the sum of their covalent radii plus 0.1 Å, and hollows of different stacking aren't told apart. Wavenumbers are with the slab held still, so by the reduced mass the stretch of a bond to one of its atoms is too low, by up to about half where that atom is much the lighter. The layer is held still too, so the stretch of a heavy atom's bond to one of its light atoms can be several times too low. The layer serves as the surface. Its atoms stay near their places in the lowest arrangement found in which all touch the slab, and none of the slab's moves by over about 1.8 Å. Each energy is taken against that layer alone. Whatever the equation names is added to the whole layer. Whether such a layer would form, or last at a process's temperature, isn't tested here.", "the_layer_alone_in_rev-vdW-DF2": {"copies_by_their_bonds": {"Si to 1 Si": 7, "Si to 3 Mo and 2 Si": 5, "Si to 2 Mo and 2 Si": 4, "Si to 1 Mo": 3, "Si to 2 Mo and 1 Si": 2, "Si to 3 Mo and 1 Si": 2, "Si to 3 Mo and 3 Si": 1}, "contacts_of_bonding_length_between_copies": {"Si–Si": 40}}, "known_errors": ["Against 9 binding energies of H, O and small molecules on Ru, Rh and Ir, derived from measurements, the mean absolute error was 0.33 eV (29% of the mean size) in rev-vdW-DF2, 0.49 (43%) in r²SCAN+rVV10, 0.33 (29%) in optB88-vdW and 0.29 (25%) in RPBE. In rev-vdW-DF2, all of them were too strong. RPBE's error is mostly that of NH₃ and two alkanes, which it binds too weakly or not at all. In rev-vdW-DF2, 7 differences between them of over 0.2 eV (0.61 on average) were 25% off, and 100% had the right sign. So rev-vdW-DF2 missed our pass mark (0.2 eV and 25%, with differences under 50% off and 85% right in sign). Trends between faces are barely tested. No measured case had a halogen, a precursor or a large ligand, or was on Mo or a compound.", "In all 26 whole reactions that were checked against tabulated enthalpies (of metal halides, carbonyls and RuO₄), all four methods put the way from the gaseous precursor to the film too far uphill, by a mean 1.6 to 1.9 eV a molecule (47% to 57% of the mean size). Their spread doesn't show this error, and how it's shared among the steps is unknown.", "That check is of clean faces. Among spectators only two values were checked, water's binding among O on Ru and CO's barrier to burning among O on Rh (with 0.44 of a layer, against the measured 0.5), and the mean absolute error was 0.18 eV (20% of the mean size) in rev-vdW-DF2, 0.33 (37%) in r²SCAN+rVV10, 0.18 (21%) in optB88-vdW and 0.27 (30%) in RPBE. These are too few for a pass.", "A lower arrangement may exist. A fragment that is no step's reactant has seldom had such a start.", "Of 161 random states and tops on covered faces, a search twice as long from another seed found one lower by over 0.1 eV for 29 (18%), by 1.12 eV at most, and only a higher one for 25. It found one for 1 of the 2 that had none.", "In 14 random cases with no spin in the narrower cells, VASP's r²SCAN+rVV10 gave the saddles' heights over their two ends within 0.008 eV of this program's on average (1.0% of their mean size), and 0.04 eV at worst."], "search": "The learned potential PET-MAD relaxed 112 starts, and then 96 changes to the lowest. The starts brought the free molecule down onto the layer, and as that could bond its centre to the surface, 72 more were docked. Another learned potential relaxed the lowest again, with more starts. DFT relaxed 5 of the proposed structures.", "reaction": "MoI4(g) → MoI4*", "its_energy_eV": {"covered": {"rev-vdW-DF2": -3.4, "r²SCAN+rVV10": -3.16, "optB88-vdW": -3.26, "RPBE": -1.35, "range": "2.05 eV, 73% of their mean size (0.24 eV without RPBE)", "signs": "agree"}, "clean": {"rev-vdW-DF2": -4.06, "r²SCAN+rVV10": -3.8, "optB88-vdW": -3.94, "RPBE": -2.04}}, "rise_from_the_clean_face_eV": {"rev-vdW-DF2": 0.66, "r²SCAN+rVV10": 0.65, "optB88-vdW": 0.68, "RPBE": 0.69, "range": "0.04 eV, 6% of their mean size (0.03 eV without RPBE)", "signs": "agree"}, "in_rev-vdW-DF2": {"bonded": "Mo to 5 Si; I to 1 Si (×3)", "bonded_on_the_clean_face": "Mo to 1 Mo and 1 Si; I to 1 Si (×2); I to 1 Mo (×2)", "bonds_to_the_slab_Å": {"Mo1–Si(l)": [2.5, 2.55, 2.58, 2.63, 2.63], "I2–Si(l)": [2.99], "I4–Si(l)": [2.63], "I5–Si(l)": [2.65]}, "own_bonds_Å": {"Mo1–I2": 2.88, "Mo1–I3": 2.89, "Mo1–I4": 2.97, "Mo1–I5": 2.96}, "bader_charge_e": -0.79, "bader_charges_e": {"Mo1": 0.57, "I2": -0.39, "I3": -0.33, "I4": -0.3, "I5": -0.35}, "work_function_eV": {"the_layer_alone": 4.65, "with_it": 4.91}, "structure_Å": "Mo1 0.00 0.00 3.43; I2 1.96 -0.95 5.31; I3 1.59 2.39 3.74; I4 -1.43 -2.30 4.64; I5 -1.63 1.50 5.40; Si(l) 1.25 -2.19 2.69; Si(l) -0.36 1.48 1.44; Si(l) -2.39 0.85 2.95; Si(l) -1.10 -1.12 1.32; Si(l) 1.62 -0.02 1.46; Si(l) -2.45 -2.93 2.30"}, "doubts": ["Some of these results are doubtful; see the notes after them."], "notes_on_the_results": {"doubts": ["MoI4* moves an atom of the slab or the layer by 1.1 Å, so it doesn't simply lie on the face as that was cut.", "On PET-MAD 28 of 64 starts of MoI4* on the clean face broke up, so it may split as it lands. Its state is only the lowest that stayed whole."]}, "run_times": ["a search for a fragment's layers with the learned potential PET-MAD (104 atoms): 2,033 s on 16 vCPUs (AMD EPYC).", "anneals by molecular dynamics, and relaxations with a learned potential, and not DFT (96 atoms): 96 s on one shared H100.", "relaxations with a learned potential, and not DFT, 2 runs (96 to 101 atoms): 3 to 10 s each on one shared H100.", "rev-vdW-DF2 relaxation of a slab in our DFT code, 10 runs (96 to 101 atoms): 79 to 724 s each on 16 vCPUs (AMD EPYC, Intel Xeon).", "rev-vdW-DF2 single point on a slab in our DFT code, with a search for lower electronic states, 4 runs (96 to 101 atoms): 51 to 1,048 s each on 16 vCPUs (AMD EPYC, Intel Xeon).", "a search for a fragment's poses with the learned potential PET-MAD (101 atoms): 1,356 s on 16 vCPUs (Intel Xeon).", "r²SCAN+rVV10 single point on a slab in our DFT code, with a search for lower electronic states, 2 runs (96 to 101 atoms): 280 to 326 s each on 16 vCPUs (AMD EPYC, Intel Xeon).", "optB88-vdW single point on a slab in our DFT code, with a search for lower electronic states, 2 runs (96 to 101 atoms): 68 to 88 s each on 16 vCPUs (AMD EPYC).", "RPBE single point on a slab in our DFT code, with a search for lower electronic states, 2 runs (96 to 101 atoms): 45 to 63 s each on 16 vCPUs (AMD EPYC, Intel Xeon).", "rev-vdW-DF2 force constants of an adsorbate by finite differences in our DFT code (101 atoms): 520 s on 16 vCPUs (AMD EPYC)."]}